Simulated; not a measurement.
{"material": "monolayer antimonene on Ga(010)", "family": "contacts to monolayer semiconductors", "design": {"channel": "antimonene", "contact": "Ga", "face": null}, "system": "monolayer antimonene on Ga(010)", "channel": "antimonene", "contact": "Ga", "contact_structure": "α-gallium", "contact_face": "(010)", "method": "One unstrained sheet on a slab of the contact, relaxed in r²SCAN+rVV10 by our DFT code, with 0.1 eV of Gaussian smearing, from a structure that the learned potential PET-MAD had chosen and relaxed. The free sheet's HSE06 band edges, with spin–orbit shifts from r²SCAN in VASP, are placed by the electrostatic potential at the sheet's innermost atoms. The values are the cells' weighted mean.", "check_against_measurements": {"summary": "Against published spectra of 18 monolayers on clean conductors (such as those of Bruix et al.), hole barriers were 0.20 eV off (root mean square, and 0.64 at worst), and the change from one channel to another 0.13 eV off, while three monolayer transistors' electron barriers (Xing et al. and Liu et al.) were 0.16 to 0.63 eV under the calculated ones. The change from one contact to another is much less sure: in those spectra it was 0.23 eV off, no better than predicting no change (0.20), and in devices, mostly of thicker flakes that were calculated as one sheet, it was 0.34 eV off against 0.42, a gain that rests on one laboratory's series, with only 5 of 14 large calculated changes measured at half their size or more. One more measured contact gave no result, as its relaxation didn't settle. A later comparison, with one spectrum each of MoSSe, WSSe, PtTe₂, phosphorene, arsenene and PbI₂ (such as that of Sakano et al.), was worse: their hole barriers were 0.38 eV off (0.73 for phosphorene), and a change of channel 0.41 eV, against 0.73 for predicting none. Beyond those, only the dichalcogenides of Mo and W, PtSe₂, InSe and GaSe were compared. The other properties, the metallic compounds and most of the other contacts weren't.", "properties": {"electron barrier": {"bar": "missed, with an error of 0.23 eV in a change of contact in spectra, against 0.20 for predicting no change, though it met the bar in devices and, over all the spectra, for a change of channel", "least_change_taken_as_resolved": "0.45 eV"}, "hole barrier": {"bar": "missed, with an error of 0.23 eV in a change of contact in spectra, against 0.20 for predicting no change, though it met the bar in devices and, over all the spectra, for a change of channel", "least_change_taken_as_resolved": "0.45 eV"}}, "failed": {"a barrier's change between two contacts, against spectra": "an error in a change of 0.23 eV, against a bar of 0.40 and 0.20 for predicting no change, though it beat that against devices"}}, "limits": "This is an ideal, clean and static contact to an undoped sheet, unlike a metal that is evaporated straight onto one. The free sheet's edges are moved rigidly, which leaves out the contact's screening of the gap and the mixing of their states. Barriers read from transistors can be far lower. Only pure Fe, Co and Ni have spin, and no charge density wave is looked for, though a contact's free top layer can relax into one. The sheet can shift one thin slab's work function by up to about 0.3 eV.", "caution": "Some of these results are doubtful; see the notes after them.", "definitions": "The electron barrier is the sheet's conduction edge less the Fermi level, and the hole barrier the Fermi level less its valence edge. The spacing is between the two facing planes of atoms. The work of separation parts the two without letting either relax.", "free_sheet": {"structure": "buckled honeycomb", "lattice_A": [4.071, 4.071], "ionisation_energy_eV": 4.9, "electron_affinity_eV": 3.431}, "values": {"electron_barrier_eV": 0.82, "hole_barrier_eV": 0.65, "work_function_of_slab_underside_eV": 4.805, "vacuum_level_change_on_adding_sheet_eV": -0.543, "rigid_work_of_separation_J_per_m2": 1.127, "spacing_between_outer_planes_A": 2.463}, "cells": [{"contact_thickness": "6 planes", "contact_strains": [0.0319, 0.0105], "area_A2": 229.6, "weight": 0.5, "values": {"electron_barrier_eV": 0.823, "hole_barrier_eV": 0.646, "work_function_of_slab_underside_eV": 4.796, "vacuum_level_change_on_adding_sheet_eV": -0.533, "rigid_work_of_separation_J_per_m2": 1.102, "spacing_between_outer_planes_A": 2.473}, "largest_force_eV_per_A": 0.012, "structure_from_learned_potential": {"cell_A": [[-4.071, 14.101, 0.0], [-16.283, 0.0, 0.0], [0.0, 0.0, 27.961]], "symbols": ["Sb", "Sb", "Sb", "Sb", "Sb", "Sb", "Sb", "Sb", "Sb", "Sb", "Sb", "Sb", "Sb", "Sb", "Sb", "Sb", "Sb", "Sb", "Sb", "Sb", "Sb", "Sb", "Sb", "Sb", "Sb", "Sb", "Sb", "Sb", "Sb", "Sb", "Sb", "Sb", "Ga", "Ga", "Ga", "Ga", "Ga", "Ga", "Ga", "Ga", "Ga", "Ga", "Ga", "Ga", "Ga", "Ga", "Ga", "Ga", "Ga", "Ga", "Ga", "Ga", "Ga", "Ga", "Ga", "Ga", "Ga", "Ga", "Ga", "Ga", "Ga", "Ga", "Ga", "Ga", "Ga", "Ga", "Ga", "Ga", "Ga", "Ga", "Ga", "Ga", "Ga", "Ga", "Ga", "Ga", "Ga", "Ga", "Ga", "Ga", "Ga", "Ga", "Ga", "Ga", "Ga", "Ga", "Ga", "Ga", "Ga", "Ga", "Ga", "Ga", "Ga", "Ga", "Ga", "Ga", "Ga", "Ga", "Ga", "Ga", "Ga", "Ga", "Ga", "Ga", "Ga", "Ga", "Ga", "Ga", "Ga", "Ga", "Ga", "Ga", "Ga", "Ga", "Ga", "Ga", "Ga", "Ga", "Ga", "Ga", "Ga", "Ga", "Ga", "Ga", "Ga", "Ga", "Ga", "Ga", "Ga", "Ga", "Ga", "Ga", "Ga", "Ga", "Ga", "Ga", "Ga", "Ga", "Ga", "Ga", "Ga", "Ga", "Ga", "Ga", "Ga", "Ga", "Ga", "Ga", "Ga", "Ga", "Ga", "Ga", "Ga", "Ga", "Ga", "Ga", "Ga", "Ga", "Ga", "Ga", "Ga", "Ga", "Ga", "Ga"], "positions_A": [[-20.774, 8.989, 18.303], [-18.683, 10.327, 20.608], [-22.917, 12.641, 18.38], [-19.957, 13.827, 20.794], [-24.936, 16.09, 18.528], [-22.615, 17.116, 20.004], [-26.882, 19.58, 18.562], [-24.799, 20.798, 20.079], [-16.732, 9.111, 18.857], [-14.531, 10.302, 20.287], [-18.878, 12.362, 18.547], [-17.249, 12.821, 20.961], [-20.838, 16.172, 17.945], [-18.959, 16.441, 20.048], [-22.807, 19.584, 18.42], [-20.748, 20.648, 20.175], [-12.798, 9.187, 18.227], [-10.809, 10.21, 20.026], [-15.062, 12.624, 18.536], [-13.008, 13.839, 20.091], [-16.638, 15.723, 18.486], [-14.896, 17.504, 19.962], [-18.721, 19.553, 18.511], [-16.844, 21.109, 20.035], [-8.626, 9.103, 18.527], [-6.497, 10.277, 19.974], [-10.904, 12.681, 18.552], [-8.747, 13.708, 20.07], [-12.808, 16.196, 18.428], [-10.77, 17.256, 20.183], [-14.796, 19.76, 18.202], [-12.782, 20.763, 20.011], [-7.695, 11.698, 16.048], [-5.252, 7.835, 15.956], [-2.707, 4.004, 15.944], [0.025, -0.015, 15.965], [-14.036, 12.618, 15.967], [-11.412, 8.827, 15.732], [-8.981, 5.01, 16.001], [-6.385, 1.387, 16.207], [-17.728, 10.276, 16.271], [-15.169, 6.403, 16.036], [-12.652, 2.495, 15.947], [-4.766, 11.545, 16.291], [-2.429, 7.735, 16.289], [-16.325, 3.866, 15.929], [-13.641, -0.128, 16.172], [-11.359, 12.989, 15.818], [-8.774, 9.22, 15.77], [-6.35, 5.305, 15.768], [-3.523, 1.489, 15.953], [-15.023, 10.094, 16.196], [-12.482, 6.36, 15.953], [-9.992, 2.523, 15.885], [-8.964, 13.674, 14.691], [-6.323, 9.897, 14.653], [-3.936, 5.938, 14.662], [-1.301, 1.89, 14.542], [-11.44, 0.486, 14.632], [-12.787, 10.768, 14.589], [-10.125, 6.877, 14.538], [-7.653, 3.11, 14.608], [-19.003, 12.078, 14.552], [-16.564, 8.349, 14.689], [-14.024, 4.448, 14.638], [-6.255, 13.423, 14.631], [-3.641, 9.578, 14.638], [-17.512, 5.86, 14.59], [-14.906, 1.9, 14.611], [-8.764, 0.628, 14.569], [-10.095, 11.103, 14.581], [-7.522, 7.294, 14.571], [-4.992, 3.278, 14.614], [-16.364, 12.053, 14.678], [-13.866, 8.281, 14.586], [-11.321, 4.456, 14.565], [-5.921, 12.819, 12.234], [-3.33, 8.973, 12.234], [-17.023, 5.128, 12.234], [-14.432, 1.282, 12.234], [-8.141, 0.0, 12.234], [-9.622, 10.255, 12.234], [-7.031, 6.41, 12.234], [-4.441, 2.564, 12.234], [-15.912, 11.537, 12.234], [-13.322, 7.692, 12.234], [-10.732, 3.846, 12.234], [-19.499, 12.833, 12.234], [-16.908, 8.987, 12.234], [-14.318, 5.141, 12.234], [-11.728, 1.295, 12.234], [-5.437, 0.014, 12.234], [-6.917, 10.269, 12.234], [-4.326, 6.423, 12.234], [-1.736, 2.577, 12.234], [-13.208, 11.551, 12.234], [-10.617, 7.705, 12.234], [-8.027, 3.859, 12.234], [-3.146, 0.641, 10.838], [-4.626, 10.896, 10.838], [-2.035, 7.05, 10.838], [-15.727, 3.205, 10.838], [-9.436, 1.923, 10.838], [-10.917, 12.178, 10.838], [-8.326, 8.332, 10.838], [-5.736, 4.487, 10.838], [-17.208, 13.46, 10.838], [-14.617, 9.614, 10.838], [-12.027, 5.769, 10.838], [-0.441, 0.654, 10.838], [-18.204, 10.91, 10.838], [-15.613, 7.064, 10.838], [-13.023, 3.218, 10.838], [-6.732, 1.936, 10.838], [-8.212, 12.192, 10.838], [-5.622, 8.346, 10.838], [-3.031, 4.5, 10.838], [-14.503, 13.474, 10.838], [-11.913, 9.628, 10.838], [-9.322, 5.782, 10.838], [-16.282, 0.0, 8.426], [-17.763, 10.255, 8.426], [-15.172, 6.41, 8.426], [-12.582, 2.564, 8.426], [-6.291, 1.282, 8.426], [-7.771, 11.537, 8.426], [-5.181, 7.692, 8.426], [-2.59, 3.846, 8.426], [-14.062, 12.819, 8.426], [-11.472, 8.973, 8.426], [-8.881, 5.128, 8.426], [-13.578, 0.014, 8.426], [-15.058, 10.269, 8.426], [-12.468, 6.423, 8.426], [-9.877, 2.577, 8.426], [-3.586, 1.295, 8.426], [-5.066, 11.551, 8.426], [-2.476, 7.705, 8.426], [-16.168, 3.859, 8.426], [-11.358, 12.833, 8.426], [-8.767, 8.987, 8.426], [-6.177, 5.141, 8.426], [-1.295, 1.923, 7.0], [-19.058, 12.178, 7.0], [-16.468, 8.332, 7.0], [-13.877, 4.487, 7.0], [-7.586, 3.205, 7.0], [-9.066, 13.46, 7.0], [-6.476, 9.614, 7.0], [-3.886, 5.769, 7.0], [-11.287, 0.641, 7.0], [-12.767, 10.896, 7.0], [-10.177, 7.05, 7.0], [-14.873, 1.936, 7.0], [-16.353, 12.192, 7.0], [-13.763, 8.346, 7.0], [-11.172, 4.5, 7.0], [-4.882, 3.218, 7.0], [-6.362, 13.474, 7.0], [-3.771, 9.628, 7.0], [-17.464, 5.782, 7.0], [-8.582, 0.654, 7.0], [-10.062, 10.91, 7.0], [-7.472, 7.064, 7.0]]}, "structure_after_dft": {"cell_A": [[-4.071, 14.101, 0.0], [-16.283, 0.0, 0.0], [0.0, 0.0, 27.961]], "symbols": ["Sb", "Sb", "Sb", "Sb", "Sb", "Sb", "Sb", "Sb", "Sb", "Sb", "Sb", "Sb", "Sb", "Sb", "Sb", "Sb", "Sb", "Sb", "Sb", "Sb", "Sb", "Sb", "Sb", "Sb", "Sb", "Sb", "Sb", "Sb", "Sb", "Sb", "Sb", "Sb", "Ga", "Ga", "Ga", "Ga", "Ga", "Ga", "Ga", "Ga", "Ga", "Ga", "Ga", "Ga", "Ga", "Ga", "Ga", "Ga", "Ga", "Ga", "Ga", "Ga", "Ga", "Ga", "Ga", "Ga", "Ga", "Ga", "Ga", "Ga", "Ga", "Ga", "Ga", "Ga", "Ga", "Ga", "Ga", "Ga", "Ga", "Ga", "Ga", "Ga", "Ga", "Ga", "Ga", "Ga", "Ga", "Ga", "Ga", "Ga", "Ga", "Ga", "Ga", "Ga", "Ga", "Ga", "Ga", "Ga", "Ga", "Ga", "Ga", "Ga", "Ga", "Ga", "Ga", "Ga", "Ga", "Ga", "Ga", "Ga", "Ga", "Ga", "Ga", "Ga", "Ga", "Ga", "Ga", "Ga", "Ga", "Ga", "Ga", "Ga", "Ga", "Ga", "Ga", "Ga", "Ga", "Ga", "Ga", "Ga", "Ga", "Ga", "Ga", "Ga", "Ga", "Ga", "Ga", "Ga", "Ga", "Ga", "Ga", "Ga", "Ga", "Ga", "Ga", "Ga", "Ga", "Ga", "Ga", "Ga", "Ga", "Ga", "Ga", "Ga", "Ga", "Ga", "Ga", "Ga", "Ga", "Ga", "Ga", "Ga", "Ga", "Ga", "Ga", "Ga", "Ga", "Ga", "Ga", "Ga", "Ga", "Ga", "Ga", "Ga"], "positions_A": [[-20.807, 9.0, 18.299], [-18.788, 10.315, 20.592], [-22.897, 12.599, 18.373], [-20.003, 13.94, 20.801], [-24.909, 16.08, 18.527], [-22.65, 17.142, 20.004], [-26.914, 19.618, 18.629], [-24.833, 20.85, 20.105], [-16.808, 9.12, 18.883], [-14.667, 10.414, 20.273], [-18.845, 12.438, 18.625], [-17.364, 12.798, 21.086], [-20.813, 16.177, 17.993], [-18.959, 16.582, 20.089], [-22.852, 19.62, 18.43], [-20.836, 20.654, 20.204], [-12.859, 9.218, 18.338], [-10.795, 10.25, 20.036], [-15.054, 12.78, 18.604], [-12.902, 13.883, 20.088], [-16.662, 15.77, 18.567], [-14.806, 17.469, 19.966], [-18.789, 19.577, 18.573], [-16.811, 21.028, 20.023], [-8.645, 9.095, 18.564], [-6.511, 10.254, 19.993], [-10.836, 12.682, 18.556], [-8.681, 13.713, 20.073], [-12.71, 16.195, 18.4], [-10.704, 17.247, 20.171], [-14.829, 19.747, 18.239], [-12.842, 20.767, 20.041], [-7.681, 11.663, 16.041], [-5.199, 7.818, 15.936], [-2.646, 3.944, 15.875], [0.04, -0.011, 15.956], [-14.07, 12.63, 16.03], [-11.452, 8.868, 15.821], [-8.963, 5.069, 15.975], [-6.367, 1.368, 16.164], [-17.727, 10.284, 16.312], [-15.149, 6.388, 16.069], [-12.622, 2.473, 15.987], [-4.783, 11.568, 16.276], [-2.419, 7.723, 16.29], [-16.281, 3.864, 15.941], [-13.611, -0.109, 16.194], [-11.4, 12.956, 15.823], [-8.78, 9.211, 15.81], [-6.324, 5.34, 15.837], [-3.598, 1.475, 15.851], [-15.035, 10.129, 16.174], [-12.49, 6.427, 15.848], [-9.967, 2.595, 15.838], [-8.992, 13.59, 14.674], [-6.314, 9.869, 14.653], [-3.885, 5.927, 14.653], [-1.278, 1.87, 14.548], [-11.389, 0.485, 14.649], [-12.801, 10.781, 14.6], [-10.119, 6.933, 14.566], [-7.597, 3.157, 14.612], [-18.965, 12.087, 14.558], [-16.552, 8.357, 14.679], [-13.986, 4.41, 14.642], [-6.273, 13.45, 14.634], [-3.604, 9.631, 14.649], [-17.467, 5.886, 14.601], [-14.882, 1.892, 14.63], [-8.735, 0.658, 14.593], [-10.128, 11.052, 14.596], [-7.512, 7.301, 14.574], [-4.981, 3.385, 14.584], [-16.378, 12.068, 14.671], [-13.911, 8.323, 14.571], [-11.326, 4.482, 14.564], [-5.921, 12.819, 12.234], [-3.33, 8.973, 12.234], [-17.023, 5.128, 12.234], [-14.432, 1.282, 12.234], [-8.141, 0.0, 12.234], [-9.622, 10.255, 12.234], [-7.031, 6.41, 12.234], [-4.441, 2.564, 12.234], [-15.912, 11.537, 12.234], [-13.322, 7.692, 12.234], [-10.732, 3.846, 12.234], [-19.499, 12.833, 12.234], [-16.908, 8.987, 12.234], [-14.318, 5.141, 12.234], [-11.728, 1.295, 12.234], [-5.437, 0.014, 12.234], [-6.917, 10.269, 12.234], [-4.326, 6.423, 12.234], [-1.736, 2.577, 12.234], [-13.208, 11.551, 12.234], [-10.617, 7.705, 12.234], [-8.027, 3.859, 12.234], [-3.146, 0.641, 10.846], [-4.626, 10.896, 10.846], [-2.035, 7.05, 10.846], [-15.727, 3.205, 10.846], [-9.436, 1.923, 10.846], [-10.917, 12.178, 10.846], [-8.326, 8.332, 10.846], [-5.736, 4.487, 10.846], [-17.208, 13.46, 10.846], [-14.617, 9.614, 10.846], [-12.027, 5.769, 10.846], [-0.441, 0.654, 10.846], [-18.204, 10.91, 10.846], [-15.613, 7.064, 10.846], [-13.023, 3.218, 10.846], [-6.732, 1.936, 10.846], [-8.212, 12.192, 10.846], [-5.622, 8.346, 10.846], [-3.031, 4.5, 10.846], [-14.503, 13.474, 10.846], [-11.913, 9.628, 10.846], [-9.322, 5.782, 10.846], [-16.282, 0.0, 8.433], [-17.763, 10.255, 8.433], [-15.172, 6.41, 8.433], [-12.582, 2.564, 8.433], [-6.291, 1.282, 8.433], [-7.771, 11.537, 8.433], [-5.181, 7.692, 8.433], [-2.59, 3.846, 8.433], [-14.062, 12.819, 8.433], [-11.472, 8.973, 8.433], [-8.881, 5.128, 8.433], [-13.578, 0.014, 8.433], [-15.058, 10.269, 8.433], [-12.468, 6.423, 8.433], [-9.877, 2.577, 8.433], [-3.586, 1.295, 8.433], [-5.066, 11.551, 8.433], [-2.476, 7.705, 8.433], [-16.168, 3.859, 8.433], [-11.358, 12.833, 8.433], [-8.767, 8.987, 8.433], [-6.177, 5.141, 8.433], [-1.295, 1.923, 6.948], [-19.058, 12.178, 6.948], [-16.468, 8.332, 6.948], [-13.877, 4.487, 6.948], [-7.586, 3.205, 6.948], [-9.066, 13.46, 6.948], [-6.476, 9.614, 6.948], [-3.886, 5.769, 6.948], [-11.287, 0.641, 6.948], [-12.767, 10.896, 6.948], [-10.177, 7.05, 6.948], [-14.873, 1.936, 6.948], [-16.353, 12.192, 6.948], [-13.763, 8.346, 6.948], [-11.172, 4.5, 6.948], [-4.882, 3.218, 6.948], [-6.362, 13.474, 6.948], [-3.771, 9.628, 6.948], [-17.464, 5.782, 6.948], [-8.582, 0.654, 6.948], [-10.062, 10.91, 6.948], [-7.472, 7.064, 6.948]]}}, {"contact_thickness": "8 planes", "contact_strains": [0.0319, 0.0105], "area_A2": 229.6, "weight": 0.5, "values": {"electron_barrier_eV": 0.816, "hole_barrier_eV": 0.653, "work_function_of_slab_underside_eV": 4.815, "vacuum_level_change_on_adding_sheet_eV": -0.553, "rigid_work_of_separation_J_per_m2": 1.153, "spacing_between_outer_planes_A": 2.453}, "largest_force_eV_per_A": 0.07, "structure_from_learned_potential": {"cell_A": [[-4.071, 14.101, 0.0], [-16.283, 0.0, 0.0], [0.0, 0.0, 31.708]], "symbols": ["Sb", "Sb", "Sb", "Sb", "Sb", "Sb", "Sb", "Sb", "Sb", "Sb", "Sb", "Sb", "Sb", "Sb", "Sb", "Sb", "Sb", "Sb", "Sb", "Sb", "Sb", "Sb", "Sb", "Sb", "Sb", "Sb", "Sb", "Sb", "Sb", "Sb", "Sb", "Sb", "Ga", "Ga", "Ga", "Ga", "Ga", "Ga", "Ga", "Ga", "Ga", "Ga", "Ga", "Ga", "Ga", "Ga", "Ga", "Ga", "Ga", "Ga", "Ga", "Ga", "Ga", "Ga", "Ga", "Ga", "Ga", "Ga", "Ga", "Ga", "Ga", "Ga", "Ga", "Ga", "Ga", "Ga", "Ga", "Ga", "Ga", "Ga", "Ga", "Ga", "Ga", "Ga", "Ga", "Ga", "Ga", "Ga", "Ga", "Ga", "Ga", "Ga", "Ga", "Ga", "Ga", "Ga", "Ga", "Ga", "Ga", "Ga", "Ga", "Ga", "Ga", "Ga", "Ga", "Ga", "Ga", "Ga", "Ga", "Ga", "Ga", "Ga", "Ga", "Ga", "Ga", "Ga", "Ga", "Ga", "Ga", "Ga", "Ga", "Ga", "Ga", "Ga", "Ga", "Ga", "Ga", "Ga", "Ga", "Ga", "Ga", "Ga", "Ga", "Ga", "Ga", "Ga", "Ga", "Ga", "Ga", "Ga", "Ga", "Ga", "Ga", "Ga", "Ga", "Ga", "Ga", "Ga", "Ga", "Ga", "Ga", "Ga", "Ga", "Ga", "Ga", "Ga", "Ga", "Ga", "Ga", "Ga", "Ga", "Ga", "Ga", "Ga", "Ga", "Ga", "Ga", "Ga", "Ga", "Ga", "Ga", "Ga", "Ga", "Ga", "Ga", "Ga", "Ga", "Ga", "Ga", "Ga", "Ga", "Ga", "Ga", "Ga", "Ga", "Ga", "Ga", "Ga", "Ga", "Ga", "Ga", "Ga", "Ga", "Ga", "Ga", "Ga", "Ga", "Ga", "Ga", "Ga", "Ga", "Ga", "Ga", "Ga", "Ga", "Ga", "Ga", "Ga", "Ga", "Ga", "Ga", "Ga", "Ga", "Ga", "Ga", "Ga", "Ga", "Ga"], "positions_A": [[-20.774, 8.988, 22.046], [-18.688, 10.33, 24.347], [-22.917, 12.638, 22.128], [-19.954, 13.829, 24.535], [-24.928, 16.091, 22.282], [-22.611, 17.125, 23.755], [-26.876, 19.581, 22.325], [-24.786, 20.801, 23.828], [-16.735, 9.116, 22.596], [-14.542, 10.312, 24.036], [-18.87, 12.369, 22.285], [-17.249, 12.819, 24.708], [-20.831, 16.174, 21.701], [-18.952, 16.447, 23.802], [-22.804, 19.585, 22.157], [-20.748, 20.653, 23.914], [-12.8, 9.195, 21.981], [-10.81, 10.213, 23.78], [-15.061, 12.636, 22.289], [-13.003, 13.844, 23.844], [-16.633, 15.733, 22.234], [-14.891, 17.506, 23.719], [-18.716, 19.558, 22.254], [-16.848, 21.117, 23.788], [-8.624, 9.101, 22.287], [-6.49, 10.276, 23.724], [-10.901, 12.685, 22.304], [-8.742, 13.71, 23.822], [-12.799, 16.204, 22.187], [-10.756, 17.256, 23.944], [-14.792, 19.765, 21.965], [-12.776, 20.763, 23.774], [-7.694, 11.691, 19.797], [-5.251, 7.828, 19.704], [-2.703, 3.994, 19.684], [0.025, -0.011, 19.721], [-14.037, 12.621, 19.721], [-11.415, 8.83, 19.502], [-8.98, 5.017, 19.762], [-6.384, 1.385, 19.96], [-17.721, 10.274, 20.009], [-15.166, 6.404, 19.779], [-12.645, 2.505, 19.698], [-4.768, 11.544, 20.034], [-2.427, 7.733, 20.026], [-16.317, 3.863, 19.681], [-13.637, -0.119, 19.91], [-11.351, 12.98, 19.571], [-8.769, 9.204, 19.532], [-6.34, 5.291, 19.536], [-3.519, 1.476, 19.71], [-15.017, 10.095, 19.94], [-12.48, 6.352, 19.717], [-9.98, 2.521, 19.647], [-8.965, 13.668, 18.44], [-6.33, 9.886, 18.405], [-3.933, 5.932, 18.411], [-1.298, 1.891, 18.296], [-11.428, 0.502, 18.383], [-12.783, 10.775, 18.343], [-10.13, 6.892, 18.298], [-7.653, 3.12, 18.361], [-19.002, 12.084, 18.307], [-16.554, 8.351, 18.435], [-14.014, 4.454, 18.387], [-6.252, 13.417, 18.382], [-3.641, 9.579, 18.388], [-17.505, 5.854, 18.342], [-14.897, 1.9, 18.363], [-8.747, 0.625, 18.329], [-10.09, 11.081, 18.342], [-7.521, 7.267, 18.333], [-4.99, 3.261, 18.369], [-16.357, 12.062, 18.425], [-13.849, 8.278, 18.341], [-11.302, 4.456, 18.321], [-5.921, 12.819, 15.988], [-3.33, 8.973, 15.988], [-17.023, 5.128, 15.988], [-14.432, 1.282, 15.988], [-8.141, 0.0, 15.988], [-9.622, 10.255, 15.988], [-7.031, 6.41, 15.988], [-4.441, 2.564, 15.988], [-15.912, 11.537, 15.988], [-13.322, 7.692, 15.988], [-10.732, 3.846, 15.988], [-19.499, 12.833, 15.988], [-16.908, 8.987, 15.988], [-14.318, 5.141, 15.988], [-11.728, 1.295, 15.988], [-5.437, 0.014, 15.988], [-6.917, 10.269, 15.988], [-4.326, 6.423, 15.988], [-1.736, 2.577, 15.988], [-13.208, 11.551, 15.988], [-10.617, 7.705, 15.988], [-8.027, 3.859, 15.988], [-3.146, 0.641, 14.605], [-4.626, 10.896, 14.605], [-2.035, 7.05, 14.605], [-15.727, 3.205, 14.605], [-9.436, 1.923, 14.605], [-10.917, 12.178, 14.605], [-8.326, 8.332, 14.605], [-5.736, 4.487, 14.605], [-17.208, 13.46, 14.605], [-14.617, 9.614, 14.605], [-12.027, 5.769, 14.605], [-0.441, 0.654, 14.605], [-18.204, 10.91, 14.605], [-15.613, 7.064, 14.605], [-13.023, 3.218, 14.605], [-6.732, 1.936, 14.605], [-8.212, 12.192, 14.605], [-5.622, 8.346, 14.605], [-3.031, 4.5, 14.605], [-14.503, 13.474, 14.605], [-11.913, 9.628, 14.605], [-9.322, 5.782, 14.605], [-16.282, 0.0, 12.232], [-17.763, 10.255, 12.232], [-15.172, 6.41, 12.232], [-12.582, 2.564, 12.232], [-6.291, 1.282, 12.232], [-7.771, 11.537, 12.232], [-5.181, 7.692, 12.232], [-2.59, 3.846, 12.232], [-14.062, 12.819, 12.232], [-11.472, 8.973, 12.232], [-8.881, 5.128, 12.232], [-13.578, 0.014, 12.232], [-15.058, 10.269, 12.232], [-12.468, 6.423, 12.232], [-9.877, 2.577, 12.232], [-3.586, 1.295, 12.232], [-5.066, 11.551, 12.232], [-2.476, 7.705, 12.232], [-16.168, 3.859, 12.232], [-11.358, 12.833, 12.232], [-8.767, 8.987, 12.232], [-6.177, 5.141, 12.232], [-1.295, 1.923, 10.84], [-19.058, 12.178, 10.84], [-16.468, 8.332, 10.84], [-13.877, 4.487, 10.84], [-7.586, 3.205, 10.84], [-9.066, 13.46, 10.84], [-6.476, 9.614, 10.84], [-3.886, 5.769, 10.84], [-11.287, 0.641, 10.84], [-12.767, 10.896, 10.84], [-10.177, 7.05, 10.84], [-14.873, 1.936, 10.84], [-16.353, 12.192, 10.84], [-13.763, 8.346, 10.84], [-11.172, 4.5, 10.84], [-4.882, 3.218, 10.84], [-6.362, 13.474, 10.84], [-3.771, 9.628, 10.84], [-17.464, 5.782, 10.84], [-8.582, 0.654, 10.84], [-10.062, 10.91, 10.84], [-7.472, 7.064, 10.84], [-14.432, 1.282, 8.429], [-15.912, 11.537, 8.429], [-13.322, 7.692, 8.429], [-10.732, 3.846, 8.429], [-4.441, 2.564, 8.429], [-5.921, 12.819, 8.429], [-3.33, 8.973, 8.429], [-17.023, 5.128, 8.429], [-8.141, 0.0, 8.429], [-9.622, 10.255, 8.429], [-7.031, 6.41, 8.429], [-11.728, 1.295, 8.429], [-13.208, 11.551, 8.429], [-10.617, 7.705, 8.429], [-8.027, 3.859, 8.429], [-1.736, 2.577, 8.429], [-19.499, 12.833, 8.429], [-16.908, 8.987, 8.429], [-14.318, 5.141, 8.429], [-5.437, 0.014, 8.429], [-6.917, 10.269, 8.429], [-4.326, 6.423, 8.429], [-15.727, 3.205, 7.0], [-17.208, 13.46, 7.0], [-14.617, 9.614, 7.0], [-12.027, 5.769, 7.0], [-5.736, 4.487, 7.0], [-3.146, 0.641, 7.0], [-4.626, 10.896, 7.0], [-18.318, 7.05, 7.0], [-9.436, 1.923, 7.0], [-10.917, 12.178, 7.0], [-8.326, 8.332, 7.0], [-13.023, 3.218, 7.0], [-14.503, 13.474, 7.0], [-11.913, 9.628, 7.0], [-9.322, 5.782, 7.0], [-3.031, 4.5, 7.0], [-0.441, 0.654, 7.0], [-18.204, 10.91, 7.0], [-15.613, 7.064, 7.0], [-6.732, 1.936, 7.0], [-8.212, 12.192, 7.0], [-5.622, 8.346, 7.0]]}, "structure_after_dft": {"cell_A": [[-4.071, 14.101, 0.0], [-16.283, 0.0, 0.0], [0.0, 0.0, 31.708]], "symbols": ["Sb", "Sb", "Sb", "Sb", "Sb", "Sb", "Sb", "Sb", "Sb", "Sb", "Sb", "Sb", "Sb", "Sb", "Sb", "Sb", "Sb", "Sb", "Sb", "Sb", "Sb", "Sb", "Sb", "Sb", "Sb", "Sb", "Sb", "Sb", "Sb", "Sb", "Sb", "Sb", "Ga", "Ga", "Ga", "Ga", "Ga", "Ga", "Ga", "Ga", "Ga", "Ga", "Ga", "Ga", "Ga", "Ga", "Ga", "Ga", "Ga", "Ga", "Ga", "Ga", "Ga", "Ga", "Ga", "Ga", "Ga", "Ga", "Ga", "Ga", "Ga", "Ga", "Ga", "Ga", "Ga", "Ga", "Ga", "Ga", "Ga", "Ga", "Ga", "Ga", "Ga", "Ga", "Ga", "Ga", "Ga", "Ga", "Ga", "Ga", "Ga", "Ga", "Ga", "Ga", "Ga", "Ga", "Ga", "Ga", "Ga", "Ga", "Ga", "Ga", "Ga", "Ga", "Ga", "Ga", "Ga", "Ga", "Ga", "Ga", "Ga", "Ga", "Ga", "Ga", "Ga", "Ga", "Ga", "Ga", "Ga", "Ga", "Ga", "Ga", "Ga", "Ga", "Ga", "Ga", "Ga", "Ga", "Ga", "Ga", "Ga", "Ga", "Ga", "Ga", "Ga", "Ga", "Ga", "Ga", "Ga", "Ga", "Ga", "Ga", "Ga", "Ga", "Ga", "Ga", "Ga", "Ga", "Ga", "Ga", "Ga", "Ga", "Ga", "Ga", "Ga", "Ga", "Ga", "Ga", "Ga", "Ga", "Ga", "Ga", "Ga", "Ga", "Ga", "Ga", "Ga", "Ga", "Ga", "Ga", "Ga", "Ga", "Ga", "Ga", "Ga", "Ga", "Ga", "Ga", "Ga", "Ga", "Ga", "Ga", "Ga", "Ga", "Ga", "Ga", "Ga", "Ga", "Ga", "Ga", "Ga", "Ga", "Ga", "Ga", "Ga", "Ga", "Ga", "Ga", "Ga", "Ga", "Ga", "Ga", "Ga", "Ga", "Ga", "Ga", "Ga", "Ga", "Ga", "Ga", "Ga", "Ga", "Ga", "Ga", "Ga", "Ga", "Ga", "Ga"], "positions_A": [[-20.8, 9.002, 22.039], [-18.765, 10.296, 24.325], [-22.902, 12.615, 22.112], [-19.992, 13.921, 24.527], [-24.905, 16.08, 22.262], [-22.645, 17.135, 23.747], [-26.912, 19.611, 22.348], [-24.836, 20.843, 23.833], [-16.787, 9.095, 22.616], [-14.66, 10.411, 24.021], [-18.833, 12.415, 22.351], [-17.352, 12.783, 24.822], [-20.816, 16.186, 21.722], [-18.948, 16.555, 23.809], [-22.856, 19.611, 22.159], [-20.841, 20.621, 23.938], [-12.862, 9.222, 22.069], [-10.792, 10.246, 23.767], [-15.064, 12.766, 22.332], [-12.92, 13.876, 23.818], [-16.646, 15.763, 22.284], [-14.796, 17.466, 23.694], [-18.784, 19.573, 22.301], [-16.814, 21.039, 23.757], [-8.639, 9.1, 22.292], [-6.51, 10.262, 23.721], [-10.85, 12.68, 22.29], [-8.702, 13.715, 23.806], [-12.703, 16.185, 22.12], [-10.714, 17.249, 23.903], [-14.834, 19.752, 21.979], [-12.833, 20.771, 23.763], [-7.665, 11.669, 19.779], [-5.187, 7.821, 19.68], [-2.642, 3.952, 19.616], [0.036, -0.003, 19.701], [-14.078, 12.613, 19.766], [-11.447, 8.862, 19.575], [-8.966, 5.066, 19.754], [-6.377, 1.377, 19.929], [-17.719, 10.294, 20.045], [-15.129, 6.394, 19.8], [-12.624, 2.47, 19.713], [-4.755, 11.565, 20.054], [-2.398, 7.728, 20.062], [-16.277, 3.872, 19.68], [-13.618, -0.11, 19.936], [-11.404, 12.955, 19.564], [-8.77, 9.22, 19.546], [-6.327, 5.339, 19.563], [-3.597, 1.479, 19.61], [-15.034, 10.105, 19.97], [-12.468, 6.425, 19.607], [-9.969, 2.587, 19.584], [-8.998, 13.593, 18.434], [-6.305, 9.863, 18.406], [-3.878, 5.929, 18.406], [-1.285, 1.878, 18.3], [-11.383, 0.487, 18.397], [-12.808, 10.773, 18.351], [-10.11, 6.93, 18.318], [-7.604, 3.162, 18.363], [-18.968, 12.093, 18.308], [-16.546, 8.365, 18.426], [-13.968, 4.419, 18.389], [-6.269, 13.453, 18.382], [-3.594, 9.636, 18.399], [-17.465, 5.896, 18.352], [-14.895, 1.901, 18.377], [-8.724, 0.664, 18.342], [-10.135, 11.05, 18.348], [-7.506, 7.302, 18.327], [-4.98, 3.368, 18.337], [-16.375, 12.062, 18.42], [-13.899, 8.324, 18.325], [-11.304, 4.486, 18.32], [-5.921, 12.819, 15.994], [-3.33, 8.973, 15.994], [-17.023, 5.128, 15.994], [-14.432, 1.282, 15.994], [-8.141, 0.0, 15.994], [-9.622, 10.255, 15.994], [-7.031, 6.41, 15.994], [-4.441, 2.564, 15.994], [-15.912, 11.537, 15.994], [-13.322, 7.692, 15.994], [-10.732, 3.846, 15.994], [-19.499, 12.833, 15.994], [-16.908, 8.987, 15.994], [-14.318, 5.141, 15.994], [-11.728, 1.295, 15.994], [-5.437, 0.014, 15.994], [-6.917, 10.269, 15.994], [-4.326, 6.423, 15.994], [-1.736, 2.577, 15.994], [-13.208, 11.551, 15.994], [-10.617, 7.705, 15.994], [-8.027, 3.859, 15.994], [-3.146, 0.641, 14.62], [-4.626, 10.896, 14.62], [-2.035, 7.05, 14.62], [-15.727, 3.205, 14.62], [-9.436, 1.923, 14.62], [-10.917, 12.178, 14.62], [-8.326, 8.332, 14.62], [-5.736, 4.487, 14.62], [-17.208, 13.46, 14.62], [-14.617, 9.614, 14.62], [-12.027, 5.769, 14.62], [-0.441, 0.654, 14.62], [-18.204, 10.91, 14.62], [-15.613, 7.064, 14.62], [-13.023, 3.218, 14.62], [-6.732, 1.936, 14.62], [-8.212, 12.192, 14.62], [-5.622, 8.346, 14.62], [-3.031, 4.5, 14.62], [-14.503, 13.474, 14.62], [-11.913, 9.628, 14.62], [-9.322, 5.782, 14.62], [-16.282, 0.0, 12.239], [-17.763, 10.255, 12.239], [-15.172, 6.41, 12.239], [-12.582, 2.564, 12.239], [-6.291, 1.282, 12.239], [-7.771, 11.537, 12.239], [-5.181, 7.692, 12.239], [-2.59, 3.846, 12.239], [-14.062, 12.819, 12.239], [-11.472, 8.973, 12.239], [-8.881, 5.128, 12.239], [-13.578, 0.014, 12.239], [-15.058, 10.269, 12.239], [-12.468, 6.423, 12.239], [-9.877, 2.577, 12.239], [-3.586, 1.295, 12.239], [-5.066, 11.551, 12.239], [-2.476, 7.705, 12.239], [-16.168, 3.859, 12.239], [-11.358, 12.833, 12.239], [-8.767, 8.987, 12.239], [-6.177, 5.141, 12.239], [-1.295, 1.923, 10.849], [-19.058, 12.178, 10.849], [-16.468, 8.332, 10.849], [-13.877, 4.487, 10.849], [-7.586, 3.205, 10.849], [-9.066, 13.46, 10.849], [-6.476, 9.614, 10.849], [-3.886, 5.769, 10.849], [-11.287, 0.641, 10.849], [-12.767, 10.896, 10.849], [-10.177, 7.05, 10.849], [-14.873, 1.936, 10.849], [-16.353, 12.192, 10.849], [-13.763, 8.346, 10.849], [-11.172, 4.5, 10.849], [-4.882, 3.218, 10.849], [-6.362, 13.474, 10.849], [-3.771, 9.628, 10.849], [-17.464, 5.782, 10.849], [-8.582, 0.654, 10.849], [-10.062, 10.91, 10.849], [-7.472, 7.064, 10.849], [-14.432, 1.282, 8.438], [-15.912, 11.537, 8.438], [-13.322, 7.692, 8.438], [-10.732, 3.846, 8.438], [-4.441, 2.564, 8.438], [-5.921, 12.819, 8.438], [-3.33, 8.973, 8.438], [-17.023, 5.128, 8.438], [-8.141, 0.0, 8.438], [-9.622, 10.255, 8.438], [-7.031, 6.41, 8.438], [-11.728, 1.295, 8.438], [-13.208, 11.551, 8.438], [-10.617, 7.705, 8.438], [-8.027, 3.859, 8.438], [-1.736, 2.577, 8.438], [-19.499, 12.833, 8.438], [-16.908, 8.987, 8.438], [-14.318, 5.141, 8.438], [-5.437, 0.014, 8.438], [-6.917, 10.269, 8.438], [-4.326, 6.423, 8.438], [-15.727, 3.205, 6.95], [-17.208, 13.46, 6.95], [-14.617, 9.614, 6.95], [-12.027, 5.769, 6.95], [-5.736, 4.487, 6.95], [-3.146, 0.641, 6.95], [-4.626, 10.896, 6.95], [-18.318, 7.05, 6.95], [-9.436, 1.923, 6.95], [-10.917, 12.178, 6.95], [-8.326, 8.332, 6.95], [-13.023, 3.218, 6.95], [-14.503, 13.474, 6.95], [-11.913, 9.628, 6.95], [-9.322, 5.782, 6.95], [-3.031, 4.5, 6.95], [-0.441, 0.654, 6.95], [-18.204, 10.91, 6.95], [-15.613, 7.064, 6.95], [-6.732, 1.936, 6.95], [-8.212, 12.192, 6.95], [-5.622, 8.346, 6.95]]}}], "notes_on_the_results": {"notes": ["in the first cell, the contact's top atoms have rearranged, by up to 0.41 Å over the learned potential's relaxation and DFT's, while the slab's underside was held flat, so the barriers and the step in the vacuum level include any change that this makes in the contact", "in the first cell, the atoms of the sheet's lowest plane lie from 1.99 to 2.88 Å over the contact's top plane, and the barriers are means over places that differ by up to 0.37 eV", "in the second cell, the contact's top atoms have rearranged, by up to 0.44 Å over the learned potential's relaxation and DFT's, while the slab's underside was held flat, so the barriers and the step in the vacuum level include any change that this makes in the contact", "in the second cell, the atoms of the sheet's lowest plane lie from 1.97 to 2.86 Å over the contact's top plane, and the barriers are means over places that differ by up to 0.39 eV", "a bond in the sheet has changed by over 10%, so the barriers only say where the free sheet's edges would lie"]}, "run_times": ["starting structure from the learned potential PET-MAD, 2 runs (164 to 208 atoms): 120 to 160 s each on 16 vCPUs (AMD EPYC).", "r²SCAN+rVV10 relaxation in our DFT code, 2 runs (164 to 208 atoms): 2,009 to 5,691 s each on 60 vCPUs (AMD EPYC, Intel Xeon).", "r²SCAN+rVV10 single point in our DFT code, 2 runs (164 to 208 atoms): 217 to 858 s each on 60 vCPUs (AMD EPYC).", "r²SCAN+rVV10 single points on the whole and its two parts in our DFT code, 2 runs (164 to 208 atoms): 455 to 1,401 s each on 60 vCPUs (AMD EPYC, Intel Xeon)."]}